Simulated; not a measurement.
{"formula": "NbFeRuAl", "space_group": "F-43m", "property": "orbital make-up of the electronic states", "method": {"name": "r²SCAN, with Löwdin's projections of the states", "program": "our DFT code", "known_error": "In our tests on 61 crystals, our DFT code and VASP agreed within 0.05 eV on a centre and 1 point on a share nine times in ten, but another choice of orbitals often changes a share by 10 to 60% of itself, and typically moves a centre by 0.1 eV, or by 0.3 for an early metal's d and 0.7 for a metal's p."}, "notes": ["Our DFT code projects the states on free atoms' orbitals, made orthogonal by Löwdin's method, and our own script averages over energy, so counts and shares are approximate.", "A shell's centre is the mean energy of the middle 80% of its filled states, over all its element's atoms, and its marks are the means around their 10% and 90% points. Its count includes its share of the bonds, so a formally empty shell has one too.", "Energies are from the valence-band top, and states are counted down to −12 eV, or −17 for Nb 4d and Al 3p. A shell may have gaps between its marks, so its centre is a mean and needn't be a level. Weight in a distant band can pull a mark far out, and the centre too.", "The shares of the highest filled and the lowest empty state are means over any states that are degenerate with them. Those within 0.3 eV can differ, since a flatter band nearby can outweigh that state.", "The rest of the states lies in shells that aren't named, such as most elements' outer s, or in no orbital, as between the atoms. Most metals' empty p shells aren't projected on, so their neighbours' counts and shares take in part of that weight.", "The remaining notes are on the crystal's structure and ground state.", "r²SCAN puts the magnetic metals Cr, Fe and Co too low in energy beside many of their compounds, so one that has been made can seem unstable, most of all where that element is among its competing phases.", "In an intermetallic compound, boride, carbide or silicide of a transition metal, the gap in r²SCAN can be too wide as well as too narrow."], "structure": {"cell": {"a": 6.032}, "sites": [["Nb", "4a", 0, 0, 0], ["Fe", "4c", 0.25, 0.25, 0.25], ["Ru", "4d", 0.75, 0.75, 0.75], ["Al", "4b", 0.5, 0.5, 0.5]], "relaxed_in": "r²SCAN", "starting_structure": "a calculated one from the Open Quantum Materials Database"}, "values": {"filled_shells": {"Nb 4d": {"electrons_per_atom": 4.1, "centre_eV": -3.17, "lower_mark_eV": -5.6, "upper_mark_eV": -1.5}, "Fe 3d": {"electrons_per_atom": 7.0, "centre_eV": -1.58, "lower_mark_eV": -3.5, "upper_mark_eV": -0.7}, "Ru 4d": {"electrons_per_atom": 7.4, "centre_eV": -2.94, "lower_mark_eV": -4.9, "upper_mark_eV": -1.1}, "Al 3p": {"electrons_per_atom": 2.3, "centre_eV": -3.46, "lower_mark_eV": -5.6, "upper_mark_eV": -1.2}}, "shares_within_0.3_eV_of_the_valence_band_top_percent": {"Fe 3d": 42, "Ru 4d": 22, "Al 3p": 16, "Nb 4d": 13, "the rest": 7}, "shares_within_0.3_eV_of_the_conduction_band_bottom_percent": {"Nb 4d": 82, "Fe 3d": 7, "Al 3p": 5, "Ru 4d": 3, "the rest": 3}, "shares_of_the_highest_filled_state_percent": {"Fe 3d": 45, "Nb 4d": 24, "Ru 4d": 24, "the rest": 7}, "shares_of_the_lowest_empty_state_percent": {"Nb 4d": 98, "the rest": 2}}, "ground_state": {"method": "r²SCAN", "program": "our DFT code", "energy_above_hull_meV_per_atom": 36, "magnetic_order": "none"}, "run_times": {"this_property": ["Our DFT code, r²SCAN single point with density of states (4 atoms, 9×9×9 k-mesh, 16×16×16 k-mesh for the density of states): 14 s on 4 vCPUs (AMD EPYC)."]}}